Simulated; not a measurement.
{"formula": "Ca2GaAlO5", "space_group": "Ima2", "property": "lattice thermal conductivity", "of": {"temperature_K": 600}, "method": {"name": "the phonons' Boltzmann equation with three-phonon, four-phonon and isotope scattering, and wave-like tunnelling between branches, on forces from r²SCAN", "program": "The DFT code, phono3py 4.13 and FourPhonon 1.3, with our own scripts for the force constants", "known_error": "In our test of r²SCAN near 300 K on 7 crystals with such strongly damped phonons, it was typically a factor of 1.4 from the measured value, and mostly too low."}, "notes": ["The crystal is taken as perfectly ordered, and any mixing of its elements on one kind of site, as in a solid solution, would usually lower the conductivity, and greatly if their masses differ widely.", "The conductivity is a mean over directions, for the perfect lattice as it is at 0 K, whether or not that survives to this temperature.", "The force constants were fitted to the forces in 78 randomly displaced supercells, with Born charges found by perturbation theory with r²SCAN.", "The strongest bonds set the cubic forces' share, which says little of a loosely held atom.", "The carriers' medians are weighted by the heat that each mode carries, and that of the free path needn't be the product of the other two. These medians follow whichever modes still carry the heat, so more scattering can raise them.", "Branches are counted from the lowest at each wavevector.", "The phonons' mesh has 378 wavevectors, and a listed mode's share of the heat is that of all its equivalent wavevectors together. The modes nearest Γ also stand for the longer waves that the mesh misses, so their shares, and those of the lowest frequencies, depend on the mesh.", "Tunnelling between branches is in the conductivity, and is left out of the shares of the heat and of the medians.", "An element's sites are numbered in the order in which the structure lists them.", "Wavevectors q are in the reciprocal axes of the conventional cell.", "The remaining notes are on the crystal's structure and ground state.", "The gap in r²SCAN is typically 20 to 30% too narrow, by our tests."], "caution": "Some of these results are doubtful; see the notes after them.", "structure": {"cell": {"a": 14.725, "b": 5.388, "c": 5.236}, "sites": [["Ca", "8c", 0.1056, 0.0222, 0], ["Ga", "4b", 0.25, 0.5685, 0.0443], ["Al", "4a", 0, 0, 0.4926], ["O", "4b", 0.25, 0.6117, 0.4026], ["O", "8c", 0.0095, 0.7475, 0.2435], ["O", "8c", 0.1375, 0.0549, 0.4733]], "relaxed_in": "r²SCAN", "starting_structure": "a calculated one from the Open Quantum Materials Database"}, "values": {"conductivity_W_per_m_K": 3.2, "conductivity_by_axis_W_per_m_K": {"a": 3.2, "b": 3.0, "c": 3.3}, "isotopically_pure_conductivity_W_per_m_K": 3.2, "conductivity_in_100_nm_grains_W_per_m_K": 2.7, "conductivity_by_axis_within_one_100_nm_grain_W_per_m_K": {"a": 2.7, "b": 2.7, "c": 2.8}, "frequency_below_which_heat_is_carried_in_100_nm_grains_cm-1": {"50%": 86, "90%": 478}, "percent_of_heat_by_the_lowest_three_branches_in_100_nm_grains": 66, "lattice_thermal_diffusivity_mm2_per_s": 0.95, "isochoric_heat_capacity_MJ_per_m3_K": 3.32, "heat_carriers": {"median_free_path_nm": 15, "median_speed_km_per_s": 4.1, "median_lifetime_ps": 2.9, "percent_of_heat_capacity_that_carries_half_the_heat": 0.41}, "frequency_below_which_heat_is_carried_cm-1": {"50%": 76, "90%": 457}, "percent_of_heat_by_frequency_cm-1": {"0 to 100": 66, "100 to 200": 14, "200 to 300": 4, "300 to 400": 4, "400 to 500": 5, "500 to 600": 4, "over 600": 3}, "percent_of_heat_by_branch": {"1": 22, "2": 31, "3": 19, "4": 2, "5": 1, "6": 1, "7 to 54": 24}, "modes_that_carry_the_most_heat": [{"branch": 1, "at": "q = (1/3, 0, 0)", "equivalent_wavevectors": 2, "frequency_cm-1": 36, "speed_km_per_s": 4.6, "lifetime_ps": 27, "percent_of_heat": 4.9}, {"branch": 2, "at": "q = (0, 0, 1/9)", "equivalent_wavevectors": 2, "frequency_cm-1": 33, "speed_km_per_s": 4.5, "lifetime_ps": 24, "percent_of_heat": 3.9}, {"branch": 2, "at": "q = (1/3, 1/7, 1/9)", "equivalent_wavevectors": 8, "frequency_cm-1": 63, "speed_km_per_s": 4.3, "lifetime_ps": 6.1, "percent_of_heat": 3.3}, {"branch": 3, "at": "q = (0, 1/7, 0)", "equivalent_wavevectors": 2, "frequency_cm-1": 64, "speed_km_per_s": 6.4, "lifetime_ps": 6.6, "percent_of_heat": 2.9}, {"branch": 1, "at": "q = (0, 1/7, 1/9)", "equivalent_wavevectors": 4, "frequency_cm-1": 53, "speed_km_per_s": 4.2, "lifetime_ps": 9.4, "percent_of_heat": 2.8}, {"branch": 2, "at": "q = (1/3, 0, 0)", "equivalent_wavevectors": 2, "frequency_cm-1": 36, "speed_km_per_s": 4.7, "lifetime_ps": 14, "percent_of_heat": 2.7}, {"branch": 3, "at": "q = (0, 0, 1/9)", "equivalent_wavevectors": 2, "frequency_cm-1": 55, "speed_km_per_s": 7.2, "lifetime_ps": 6.4, "percent_of_heat": 2.6}, {"branch": 2, "at": "q = (1/3, 1/7, 0)", "equivalent_wavevectors": 4, "frequency_cm-1": 50, "speed_km_per_s": 4.2, "lifetime_ps": 8.6, "percent_of_heat": 2.5}], "heat_capacity_weighted_anharmonic_linewidth_percent_of_frequency": 6.6, "cubic_forces_at_classical_thermal_displacements_percent_of_harmonic": 21, "four_phonon_percent_of_heat_carrying_phonons_scattering": 14, "tunnelling_percent_of_conductivity": 33}, "ground_state": {"method": "r²SCAN", "program": "dft", "energy_above_hull_meV_per_atom": 0, "magnetic_order": "none"}, "notes_on_the_results": {"notes": ["The conductivity would be 13% higher without four-phonon scattering, and unchanged in the relaxation-time approximation.", "Our own correction for the longest sound waves, which phono3py's mesh samples poorly, gives 12% of the conductivity.", "The grains' walls are taken to scatter every phonon. The conductivity in grains includes 1.0 W/(m K) of tunnelling, which was calculated again with the walls' scattering added to the modes' widths. The values by axis within one grain include tunnelling.", "Tunnelling isn't calculated again for the mean values without four-phonon scattering and with one isotope of each element, but is held at 1.0 W/(m K).", "By the fitted force constants, the lowest optical mode at Γ is 140 cm⁻¹, moving the atoms mostly along c, with 41% of its kinetic energy on Ga, 32% on Ca and 23% on O (10% on O1); and the lowest mode of the waves that double the cell, at q = (1/2, 1/2, 0), is 85 cm⁻¹, with 35% of its kinetic energy on Ca, 28% on Ga, 27% on O (14% on O3) and 11% on Al. A mode can be low because its atoms are heavy, so these shares needn't show which atom is held most loosely.", "At 600 K its phonons are strongly damped. Heat then also shifts their frequencies, which is left out, and can change the value by a third or more.", "A separate calculation of its harmonic spectrum, by frozen waves, found no imaginary mode at its own wavevectors."]}, "run_times": {"this_property": ["Drawing of randomly displaced supercells: 2 s on 4 vCPUs (AMD EPYC).", "r²SCAN single point, 68 runs: from 6 s (90 atoms, 4 k-points) to 27 s (90 atoms, 12 k-points) on 16 vCPUs (AMD EPYC), summing to 14 min.", "r²SCAN single point, 14 runs: from 13 s (54 atoms, 4 k-points) to 26 s (72 atoms, 4 k-points) on 4 vCPUs (AMD EPYC), summing to 5.0 min.", "r²SCAN DFPT permittivity and Born charges with their ground state (18 atoms, 72 k-points, further k-points of its own for the field's response): 12 s on 16 vCPUs (AMD EPYC).", "phono3py and FourPhonon, phonon Boltzmann transport with three-phonon scattering and randomly sampled four-phonon processes, after a fit of force constants to given forces (18 atoms, 378 three-phonon q-points): 3.7 min on 16 vCPUs (AMD EPYC).", "Together these used 5.2 vCPU-hours."]}}